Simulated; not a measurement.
{"formula": "Ca2YAu6", "space_group": "C2/m", "property": "relaxed structure and formation energy", "method": {"name": "r²SCAN", "program": "our DFT code", "known_error": "On alloys and other crystals with few anions or none in our tests, it missed measured formation enthalpies by 0.05 eV per atom and volumes by 1.5% on average. Its competing phases and elements may have used any of our builds. Put on one zero, their energies agreed within 0.13 meV per atom in nine of ten, but about one magnetic run in fifty ended in another state."}, "notes": ["A learned potential took the relaxation's first steps, and DFT finished it. No distortion of lower symmetry was looked for, except any that an order of spins or orbitals brings, so the crystal may be unstable against one.", "The values with spin–orbit coupling rest on a further run, with no atom moved. All the others leave it out. In our tests on six compounds, our DFT code and VASP differed by 0.01 eV per atom on average in the coupling's effect on the formation energy.", "The hull is built from a list of measured and predicted phases of these elements, in the same method. Most of those were relaxed by a learned potential and then loosely by DFT, which in a few left the potential's cell as it was.", "In our tests the cohesive energies of 22 transition metals missed by 0.4 eV per atom on average, and a compound carries its elements' errors in proportion.", "The states at the Fermi level are averaged over about 0.1 eV.", "A label such as Au1 counts that element's sites, in the structure's order.", "The formation energy is relative to fcc Ca, hcp Y (ferromagnetic in r²SCAN, unlike the real metal; the moments lower that metal by about 40 meV per Y atom) and fcc Au.", "Our list of phases has no other structure of this formula, so none was compared."], "caution": "Some of these results are doubtful; see the notes after them.", "values": {"formation_energy_eV_per_atom": -0.729, "energy_above_hull_meV_per_atom": 87, "cohesive_energy_eV_per_atom": 3.93, "band_gap_eV": 0.0, "states_at_fermi_level_per_eV_per_atom": 0.37, "unenhanced_sommerfeld_coefficient_mJ_per_K2_per_mol_of_atoms": 0.86, "density_g_per_cm3": 11.75, "volume_Å3_per_atom": 21.22, "magnetic_order": "none", "formation_energy_with_spin_orbit_eV_per_atom": -0.718, "band_gap_with_spin_orbit_eV": 0.0, "states_at_fermi_level_with_spin_orbit_per_eV_per_atom": 0.38, "dimensions_of_bonding": 3, "is_polar": false, "nearest_neighbours_Å": {"Au–Au": 2.97, "Y–Au": 3.01, "Ca–Au": 3.02}, "neighbours": {"Ca": "10 Au at 3.02 to 3.10 Å", "Y": "10 Au at 3.01 to 3.06 Å", "Au1": "5 Au at 2.97 to 3.13 Å, 3 Y (1 at 3.02, 1 at 3.04 and 1 at 3.06 Å) and 2 Ca at 3.03 Å", "Au2": "5 Au at 2.98 to 3.10 Å, 1 Y at 3.01 Å and 4 Ca at 3.02 to 3.10 Å"}, "shortest_distances_of_other_pairs_Å": {"Ca–Ca": 3.74, "Ca–Y": 3.75}, "lowest_mixture_of_other_formulas": [{"formula": "CaAu2", "space_group": "Imma", "share_of_atoms": 0.667, "formation_energy_eV_per_atom": -0.763, "structure_is_from": "the Materials Project"}, {"formula": "YAu2", "space_group": "I4/mmm", "share_of_atoms": 0.333, "formation_energy_eV_per_atom": -0.919, "structure_is_from": "the Materials Project"}], "energy_above_that_mixture_meV_per_atom": 87}, "structure": {"cell": {"a": 5.255, "b": 15.9, "c": 5.241, "beta": 119.3}, "sites": [["Ca", "4g", 0, 0.3336, 0], ["Y", "2c", 0, 0, 0.5], ["Au", "4i", 0.3419, 0, 0.1701], ["Au", "8j", 0.1679, 0.1649, 0.3395]], "relaxed_in": "r²SCAN", "before_relaxation": {"source": "a calculated one from the Alexandria database", "space_group": "C2/m", "cell": {"a": 5.304, "b": 16.018, "c": 5.295, "beta": 119.55}, "sites": [["Ca", "4g", 0, 0.3335, 0], ["Y", "2c", 0, 0, 0.5], ["Au", "4i", 0.3411, 0, 0.1691], ["Au", "8j", 0.1685, 0.1648, 0.3396]]}}, "notes_on_the_results": {"notes": ["In a separate calculation of its elastic constants at 0 K, a strain lowered the structure's energy, so it came out mechanically unstable. These values are for it undistorted.", "No lower state came from starting with parallel spins."]}, "run_times": {"relaxation_and_ground_state": ["The learned potential PET-MAD, first guess at the structure, which DFT may not use (9 atoms): 14 s on 4 vCPUs (AMD EPYC).", "Our DFT code, r²SCAN single point, 2 runs (9 atoms): 19 s (60 k-points, spin-polarised) and 19 s (192 k-points, light settings) on 4 vCPUs.", "Our DFT code, r²SCAN single point, 3 runs (9 atoms): from 8 s to 12 s (both of those: 192 k-points, spin-polarised, light settings) on 16 vCPUs (AMD EPYC), summing to 32 s.", "Our DFT code, r²SCAN relaxation (9 atoms, 192 k-points, 5 steps): 14 s on 16 vCPUs (AMD EPYC).", "Our DFT code, r²SCAN single point with band energies (9 atoms, 256 k-points, bands at 432 k-points): 18 s on 16 vCPUs (AMD EPYC).", "Our DFT code, r²SCAN single point with density of states (9 atoms, 120 k-points, 960-point k-mesh for the density of states): 12 s on 16 vCPUs (AMD EPYC).", "Our DFT code, r²SCAN+SOC single point with density of states (9 atoms, 120 k-points, 960-point k-mesh for the density of states): 51 s on 16 vCPUs (AMD EPYC).", "Together these used 37 vCPU-minutes."]}}